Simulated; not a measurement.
{"formula": "BaCaZnSe3", "space_group": "Cmcm", "property": "band gap", "method": {"name": "HSE06, without phonons or spin–orbit coupling, but for the values that name the coupling", "program": "dft", "known_error": "In our tests on 150 semiconductors to which it gave 1 to 4 eV, HSE06 missed the measured gap by 0.3 eV on average, and was up to about 1 eV too narrow in ionic ones."}, "notes": ["The change that spin–orbit coupling makes to the gap is from HSE06 made self-consistent with it.", "In our tests on 16 gaps under 4 eV, HSE06 with the coupling was 0.2 eV narrower than measured on average, and it can be 1 eV narrower in an ionic crystal.", "Coordinates of k are in the reciprocal axes of the conventional cell."], "structure": {"cell": {"a": 4.223, "b": 14.039, "c": 10.925}, "sites": [["Ba", "4c", 0, 0.2533, 0.25], ["Ca", "4a", 0, 0, 0], ["Zn", "4c", 0, 0.5368, 0.25], ["Se", "4c", 0, 0.9331, 0.25], ["Se", "8f", 0, 0.3629, 0.5689]], "relaxed_in": "r²SCAN+rVV10", "starting_structure": "a calculated one from the Open Quantum Materials Database"}, "values": {"band_gap_eV": 2.69, "gap_type": "indirect", "valence_top_at": "Γ", "conduction_bottom_at": "zone-boundary point k = (0, 1, 0)", "least_direct_gap_eV": 2.89, "least_direct_gap_at": "zone-boundary point k = (0, 1, 0)", "band_gap_with_spin_orbit_eV": 2.55, "least_direct_gap_with_spin_orbit_eV": 2.84}, "ground_state": {"method": "r²SCAN+rVV10", "program": "dft", "energy_above_hull_meV_per_atom": 16, "band_gap_eV": 2.2, "magnetic_order": "none"}, "run_times": {"this_property": ["HSE06 single point (12 atoms, 48 k-points): 37 s on 16 vCPUs (AMD EPYC).", "r²SCAN+SOC single point with band energies (12 atoms, 24 k-points, with a search for the band edges over many further k-points): 19 s on 16 vCPUs (AMD EPYC).", "HSE06 single point with band energies (12 atoms, 12 k-points, bands at 2 k-points): 17 s on 16 vCPUs (AMD EPYC).", "HSE06+SOC single point (12 atoms, 12 k-points): 66 s on 16 vCPUs (AMD EPYC).", "r²SCAN single point, 2 runs (12 atoms): 15 s (48 k-points) and 28 s (144 k-points) on 4 vCPUs (AMD EPYC).", "r²SCAN single point with band energies (12 atoms, 48 k-points, bands at 52 k-points): 14 s on 16 vCPUs (AMD EPYC).", "r²SCAN single point with band energies (12 atoms, 48 k-points, bands at 8 k-points): 18 s on 4 vCPUs (AMD EPYC).", "Together these used 45 vCPU-minutes."]}}